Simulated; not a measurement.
{"formula": "Cu2ZnGeS4", "space_group": "I-4", "property": "core-level binding energy in X-ray photoemission", "of": {"line": "Zn 2p3/2"}, "method": {"name": "HSE06 without the valence electrons' spin–orbit coupling, with a core electron taken out of one atom in a supercell of 64 atoms, and the valence electrons relaxed (ΔSCF)", "program": "dft", "known_error": "In our tests without moments, this calculation in HSE06 put 15 measured lines of elements past Ti too low by 0.4 to 2.8 eV, so only differences between one element's crystals should be set against measurements."}, "notes": ["The hole leaves the supercell charged. The DFT code adds 0.24 eV for its periodic images, with the electrons' permittivity of 8.2 that it gives in r²SCAN.", "Counted from the valence band's top, an energy tells as much of that top as of the atom's charge, and a spectrum that is counted from the Fermi level would lie higher.", "The energies are the calculation's own, with no measured line to set their scale. In the supercell, the DFT code's search for a lower state of the electrons was off. Satellites, vibrations and surfaces are left out.", "The remaining notes are on the crystal's structure and ground state.", "r²SCAN puts Cu's and Ag's filled d levels too high, so such a compound's gap is typically 0.6 to 1.1 eV too narrow, and can close."], "structure": {"cell": {"a": 5.308, "c": 10.526}, "sites": [["Cu", "2a", 0, 0, 0], ["Cu", "2c", 0, 0.5, 0.25], ["Zn", "2b", 0, 0, 0.5], ["Ge", "2d", 0, 0.5, 0.75], ["S", "8g", 0.2423, 0.2501, 0.8729]], "relaxed_in": "r²SCAN", "starting_structure": "a calculated one from the Materials Cloud three-dimensional crystals database, as copied in the data set Massive Atomic Diversity"}, "values": {"binding_energy_from_the_valence_band_top_eV": 1018.71, "counted_from": "the valence band's top"}, "ground_state": {"method": "r²SCAN", "program": "dft", "energy_above_hull_meV_per_atom": 0, "magnetic_order": "none"}, "notes_on_the_results": {"notes": ["The same calculation in plain r²SCAN gives 1024.61 eV. Part of that difference is the core's own, and alike in all of the element's crystals."]}, "run_times": {"this_property": ["HSE06 single point (8 atoms, 72 k-points): 10 s on 16 vCPUs (AMD EPYC).", "r²SCAN DFPT permittivity and Born charges with their ground state (8 atoms, 245 k-points, 245-point k-mesh for the density and further k-points of its own for the field's response): 25 s on 16 vCPUs (AMD EPYC).", "pydefect, image-charge correction: 1 s on 4 vCPUs (Intel Xeon).", "HSE06 ΔSCF core-level binding energy from a ground state and a spin-polarised core-hole run (64 atoms, 9 k-points): 19 min on 32 vCPUs (AMD EPYC).", "r²SCAN single point (8 atoms, 72 k-points): 4 s on 4 vCPUs (AMD EPYC).", "r²SCAN ΔSCF core-level binding energy from a ground state and a spin-polarised core-hole run (64 atoms, 9 k-points): 66 s on 16 vCPUs (AMD EPYC).", "Together these used 11 vCPU-hours."]}}